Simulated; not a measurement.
{"material": "In₀.₃₇₅Al₀.₃₇₅Ga₀.₂₅P₀.₉₃₇₅Sb₀.₀₆₂₅/Ge on Ge(110)", "family": "junctions between semiconductors of different families", "design": {"substrate": "Ge", "face": "110", "first": "In0.375Al0.375Ga0.25P0.9375Sb0.0625", "second": "Ge"}, "junction": "In₀.₃₇₅Al₀.₃₇₅Ga₀.₂₅P₀.₉₃₇₅Sb₀.₀₆₂₅/Ge on Ge(110)", "substrate": "Ge", "face": "110", "method": "VASP. Each layer is strained to the substrate's lattice and relaxed in r²SCAN+rVV10. Its band edges are HSE06's, plus the shift that spin–orbit coupling gives the valence edge in r²SCAN. A superlattice of the two, relaxed in r²SCAN, lines them up. An alloy's conduction edge is the centre of its lowest unfolded valley. Its valence edge comes from the centre of its cell's three top levels, split again by the standard three-band formula, with its parents' calculated splitting under this strain and the cell's own strength of spin–orbit coupling.", "check_against_measurements": {"summary": "Against 14 measured junctions between families, the barrier for holes missed by 0.38 eV on average and by up to 0.75. Ten have germanium or its tin alloy as one side, six of them from one laboratory, and all ten steps came out too large in size. Only two join a III–V to a II–VI, and both came out about 0.2 eV too small. The other two, with silicon and copper chloride, came out 0.6 eV too small, and silicon-rich layers were left out of these rules after that was seen. Ten were measured on (001), where the offset depends on the interface's make-up, and all were calculated on (110). Barriers for electrons missed by 0.34 on average, their changes were no better than predicting none, and the gaps weren't scored.", "properties": {"barrier for holes": {"bar": "missed, with values 0.38 eV off on average against a bar of 0.34, though its error in a change is 0.17 where predicting no change has 0.49", "least_change_taken_as_resolved": "0.65 eV"}}, "failed": {"barrier for electrons": "an error in a change of 0.34 eV, against a bar of 0.17 and 0.33 for predicting no change"}}, "limits": "The atoms are at rest and the interfaces abrupt. Each layer is taken as coherent and uniform, whether or not it could be grown so. This method's gaps are mostly too small, by up to about 0.3 eV in cubic III–V compounds, 0.5 in cubic II–VI ones and 0.9 in ZnO, so it can close a narrow gap that is really open. Real interfaces between families mix and dope each other, which is left out. Against the centre of the top levels in cells of 256 atoms, in r²SCAN without spin–orbit coupling, an alloy's valence edge was mostly within 0.04 eV, but up to 0.12 too low in alloys of very unlike anions, whose highest, partly localised level lay up to 0.18 above it. The small cell also mixes the valleys, so the conduction edge can lie 0.3 eV above the cell's lowest level, and is then uncertain by about 0.1.", "definition": "A barrier is the step in energy that a carrier meets in passing from the first layer into the second, as the mean of the superlattice's two interfaces. For electrons it is the second layer's conduction edge less the first's, and for holes the first layer's valence edge less the second's.", "barriers_eV": {"HSE06": {"electrons": -0.254, "holes": -1.007}, "HSE06 with spin–orbit coupling": {"electrons": -0.254, "holes": -1.034}}, "alignment_as_calculated": "of type I, with both carriers in the second layer, though its smaller barrier is near enough to zero for the method's error to change the type", "first_layer": {"material": "In0.375Al0.375Ga0.25P0.9375Sb0.0625", "cell": "one special quasirandom structure of 32 atoms", "unstrained_a_by_Vegards_law_A": 5.656, "mean_strain_in_plane_percent": -0.11, "strain_along_growth_axis_percent": -0.03, "mean_tensile_stress_in_plane_GPa": -0.1, "mean_bond_lengths_A": {"Al–P": 2.38, "Al–Sb": 2.583, "Ga–P": 2.389, "Ga–Sb": 2.569, "In–P": 2.53, "In–Sb": 2.706}, "band_gap_eV": {"HSE06": 2.073, "HSE06 with spin–orbit coupling": 2.004}, "HSE06_valleys_above_conduction_edge_eV": {"X": [0.05, 0.06, 0.0], "Δ": [0.12, 0.12, 0.05], "Γ": [0.19], "L": [0.36, 0.37, 0.38, 0.37]}, "splitting_of_top_two_valence_bands_from_its_parents_under_this_strain_eV": 0.009, "small_cells_own_highest_level_above_the_valence_edge_eV": 0.072, "structure_before_relaxing": {"cell_A": [[7.99, 0.0, 0.0], [0.0, 11.3, 0.0], [0.0, 0.0, 8.004]], "symbols": ["In", "P", "In", "P", "In", "P", "In", "P", "Ga", "P", "Ga", "P", "Ga", "P", "In", "P", "Al", "P", "Al", "P", "Al", "P", "In", "P", "Al", "P", "Al", "Sb", "Al", "P", "Ga", "P"], "positions_A": [[0.0, 0.0, 1.0], [0.0, 1.412, 3.001], [1.998, 2.825, 3.001], [1.998, 4.238, 1.0], [0.0, 0.0, 5.002], [0.0, 1.412, 7.003], [1.998, 2.825, 7.003], [1.998, 4.238, 5.002], [0.0, 5.65, 1.0], [0.0, 7.062, 3.001], [1.998, 8.475, 3.001], [1.998, 9.888, 1.0], [0.0, 5.65, 5.002], [0.0, 7.062, 7.003], [1.998, 8.475, 7.003], [1.998, 9.888, 5.002], [3.995, 0.0, 1.0], [3.995, 1.412, 3.001], [5.993, 2.825, 3.001], [5.993, 4.238, 1.0], [3.995, 0.0, 5.002], [3.995, 1.412, 7.003], [5.993, 2.825, 7.003], [5.993, 4.238, 5.002], [3.995, 5.65, 1.0], [3.995, 7.062, 3.001], [5.993, 8.475, 3.001], [5.993, 9.888, 1.0], [3.995, 5.65, 5.002], [3.995, 7.062, 7.003], [5.993, 8.475, 7.003], [5.993, 9.888, 5.002]]}, "structure_after_relaxing": {"cell_A": [[7.99, 0.0, 0.0], [0.0, 11.3, 0.0], [0.0, 0.0, 7.997]], "symbols": ["In", "P", "In", "P", "In", "P", "In", "P", "Ga", "P", "Ga", "P", "Ga", "P", "In", "P", "Al", "P", "Al", "P", "Al", "P", "In", "P", "Al", "P", "Al", "Sb", "Al", "P", "Ga", "P"], "positions_A": [[0.1, 0.067, 1.037], [-0.092, 1.567, 3.032], [2.035, 2.913, 3.015], [2.002, 4.442, 0.996], [-0.038, -0.064, 4.959], [0.014, 1.451, 6.963], [2.035, 2.914, 6.975], [2.013, 4.441, 4.996], [-0.039, 5.7, 1.028], [0.026, 7.067, 3.023], [2.034, 8.43, 3.011], [2.102, 9.857, 1.114], [-0.006, 5.669, 4.968], [-0.078, 6.965, 6.971], [2.028, 8.425, 6.999], [2.086, 9.857, 4.894], [3.907, 0.066, 1.033], [4.088, 1.385, 3.025], [5.959, 2.889, 3.002], [5.97, 4.328, 1.108], [4.013, -0.062, 4.966], [3.966, 1.267, 6.972], [5.945, 2.882, 6.997], [5.978, 4.329, 4.891], [4.019, 5.698, 1.028], [3.975, 7.023, 3.017], [5.973, 8.304, 3.132], [5.921, 9.751, 0.992], [4.008, 5.673, 4.967], [4.08, 6.916, 6.977], [5.971, 8.304, 6.866], [5.889, 9.746, 4.993]]}}, "second_layer": {"material": "Ge", "cell": "four atoms", "unstrained_a_by_Vegards_law_A": 5.65, "mean_strain_in_plane_percent": 0.0, "strain_along_growth_axis_percent": -0.0, "mean_tensile_stress_in_plane_GPa": -0.1, "mean_bond_lengths_A": {"Ge–Ge": 2.447}, "band_gap_eV": {"HSE06": 0.812, "HSE06 with spin–orbit coupling": 0.716}, "HSE06_valleys_above_conduction_edge_eV": {"L": [-0.0, -0.0, 0.0, 0.0], "Γ": [0.09], "Δ": [0.24, 0.24, 0.24], "X": [0.44, 0.44, 0.44]}, "r2SCAN_splitting_of_top_two_valence_bands_eV": 0.0, "structure_before_relaxing": {"cell_A": [[3.995, 0.0, 0.0], [0.0, 5.65, 0.0], [0.0, 0.0, 3.995]], "symbols": ["Ge", "Ge", "Ge", "Ge"], "positions_A": [[0.0, 0.0, 0.999], [0.0, 1.412, 2.996], [1.998, 2.825, 2.996], [1.998, 4.238, 0.999]]}, "structure_after_relaxing": {"cell_A": [[3.995, 0.0, 0.0], [0.0, 5.65, 0.0], [0.0, 0.0, 3.995]], "symbols": ["Ge", "Ge", "Ge", "Ge"], "positions_A": [[0.0, 0.0, 0.999], [0.0, 1.412, 2.996], [1.998, 2.825, 2.996], [1.998, 4.238, 0.999]]}}, "superlattice_before_relaxing": {"cell_A": [[7.99, 0.0, 0.0], [0.0, 11.3, 0.0], [0.0, 0.0, 31.974]], "symbols": ["In", "P", "In", "P", "In", "P", "In", "P", "Ga", "P", "Ga", "P", "Ga", "P", "In", "P", "Al", "P", "Al", "P", "Al", "P", "In", "P", "Al", "P", "Al", "Sb", "Al", "P", "Ga", "P", "In", "P", "In", "P", "In", "P", "In", "P", "Ga", "P", "Ga", "P", "Ga", "P", "In", "P", "Al", "P", "Al", "P", "Al", "P", "In", "P", "Al", "P", "Al", "Sb", "Al", "P", "Ga", "P", "Ge", "Ge", "Ge", "Ge", "Ge", "Ge", "Ge", "Ge", "Ge", "Ge", "Ge", "Ge", "Ge", "Ge", "Ge", "Ge", "Ge", "Ge", "Ge", "Ge", "Ge", "Ge", "Ge", "Ge", "Ge", "Ge", "Ge", "Ge", "Ge", "Ge", "Ge", "Ge", "Ge", "Ge", "Ge", "Ge", "Ge", "Ge", "Ge", "Ge", "Ge", "Ge", "Ge", "Ge", "Ge", "Ge", "Ge", "Ge", "Ge", "Ge", "Ge", "Ge", "Ge", "Ge", "Ge", "Ge", "Ge", "Ge", "Ge", "Ge", "Ge", "Ge", "Ge", "Ge"], "positions_A": [[0.1, 0.067, 1.037], [7.899, 1.567, 3.032], [2.035, 2.913, 3.015], [2.002, 4.442, 0.996], [7.953, 11.236, 4.959], [0.014, 1.451, 6.963], [2.035, 2.914, 6.975], [2.013, 4.441, 4.996], [7.951, 5.7, 1.028], [0.026, 7.067, 3.023], [2.034, 8.43, 3.011], [2.102, 9.857, 1.114], [7.984, 5.669, 4.968], [7.912, 6.965, 6.971], [2.028, 8.425, 6.999], [2.086, 9.857, 4.894], [3.907, 0.066, 1.033], [4.088, 1.385, 3.025], [5.959, 2.889, 3.002], [5.97, 4.328, 1.108], [4.013, 11.238, 4.966], [3.966, 1.267, 6.972], [5.945, 2.882, 6.997], [5.978, 4.329, 4.891], [4.019, 5.698, 1.028], [3.975, 7.023, 3.017], [5.973, 8.304, 3.132], [5.921, 9.751, 0.992], [4.008, 5.673, 4.967], [4.08, 6.916, 6.977], [5.971, 8.304, 6.866], [5.889, 9.746, 4.993], [0.1, 0.067, 9.033], [7.899, 1.567, 11.029], [2.035, 2.913, 11.012], [2.002, 4.442, 8.992], [7.953, 11.236, 12.956], [0.014, 1.451, 14.959], [2.035, 2.914, 14.971], [2.013, 4.441, 12.993], [7.951, 5.7, 9.024], [0.026, 7.067, 11.019], [2.034, 8.43, 11.008], [2.102, 9.857, 9.111], [7.984, 5.669, 12.965], [7.912, 6.965, 14.968], [2.028, 8.425, 14.996], [2.086, 9.857, 12.891], [3.907, 0.066, 9.03], [4.088, 1.385, 11.022], [5.959, 2.889, 10.999], [5.97, 4.328, 9.104], [4.013, 11.238, 12.963], [3.966, 1.267, 14.969], [5.945, 2.882, 14.994], [5.978, 4.329, 12.888], [4.019, 5.698, 9.025], [3.975, 7.023, 11.014], [5.973, 8.304, 11.129], [5.921, 9.751, 8.989], [4.008, 5.673, 12.964], [4.08, 6.916, 14.974], [5.971, 8.304, 14.863], [5.889, 9.746, 12.99], [7.99, 0.0, 16.992], [7.99, 1.412, 18.99], [1.998, 2.825, 18.99], [1.998, 4.238, 16.992], [7.99, 0.0, 20.987], [7.99, 1.412, 22.985], [1.998, 2.825, 22.985], [1.998, 4.238, 20.987], [7.99, 0.0, 24.983], [7.99, 1.412, 26.98], [1.998, 2.825, 26.98], [1.998, 4.238, 24.983], [7.99, 0.0, 28.978], [7.99, 1.412, 30.975], [1.998, 2.825, 30.975], [1.998, 4.238, 28.978], [7.99, 5.65, 16.992], [7.99, 7.062, 18.99], [1.998, 8.475, 18.99], [1.998, 9.888, 16.992], [7.99, 5.65, 20.987], [7.99, 7.062, 22.985], [1.998, 8.475, 22.985], [1.998, 9.888, 20.987], [7.99, 5.65, 24.983], [7.99, 7.062, 26.98], [1.998, 8.475, 26.98], [1.998, 9.888, 24.983], [7.99, 5.65, 28.978], [7.99, 7.062, 30.975], [1.998, 8.475, 30.975], [1.998, 9.888, 28.978], [3.995, 0.0, 16.992], [3.995, 1.412, 18.99], [5.993, 2.825, 18.99], [5.993, 4.238, 16.992], [3.995, 0.0, 20.987], [3.995, 1.412, 22.985], [5.993, 2.825, 22.985], [5.993, 4.238, 20.987], [3.995, 0.0, 24.983], [3.995, 1.412, 26.98], [5.993, 2.825, 26.98], [5.993, 4.238, 24.983], [3.995, 0.0, 28.978], [3.995, 1.412, 30.975], [5.993, 2.825, 30.975], [5.993, 4.238, 28.978], [3.995, 5.65, 16.992], [3.995, 7.062, 18.99], [5.993, 8.475, 18.99], [5.993, 9.888, 16.992], [3.995, 5.65, 20.987], [3.995, 7.062, 22.985], [5.993, 8.475, 22.985], [5.993, 9.888, 20.987], [3.995, 5.65, 24.983], [3.995, 7.062, 26.98], [5.993, 8.475, 26.98], [5.993, 9.888, 24.983], [3.995, 5.65, 28.978], [3.995, 7.062, 30.975], [5.993, 8.475, 30.975], [5.993, 9.888, 28.978]]}, "superlattice_after_relaxing": {"cell_A": [[7.99, 0.0, 0.0], [0.0, 11.3, 0.0], [0.0, 0.0, 31.974]], "symbols": ["In", "P", "In", "P", "In", "P", "In", "P", "Ga", "P", "Ga", "P", "Ga", "P", "In", "P", "Al", "P", "Al", "P", "Al", "P", "In", "P", "Al", "P", "Al", "Sb", "Al", "P", "Ga", "P", "In", "P", "In", "P", "In", "P", "In", "P", "Ga", "P", "Ga", "P", "Ga", "P", "In", "P", "Al", "P", "Al", "P", "Al", "P", "In", "P", "Al", "P", "Al", "Sb", "Al", "P", "Ga", "P", "Ge", "Ge", "Ge", "Ge", "Ge", "Ge", "Ge", "Ge", "Ge", "Ge", "Ge", "Ge", "Ge", "Ge", "Ge", "Ge", "Ge", "Ge", "Ge", "Ge", "Ge", "Ge", "Ge", "Ge", "Ge", "Ge", "Ge", "Ge", "Ge", "Ge", "Ge", "Ge", "Ge", "Ge", "Ge", "Ge", "Ge", "Ge", "Ge", "Ge", "Ge", "Ge", "Ge", "Ge", "Ge", "Ge", "Ge", "Ge", "Ge", "Ge", "Ge", "Ge", "Ge", "Ge", "Ge", "Ge", "Ge", "Ge", "Ge", "Ge", "Ge", "Ge", "Ge", "Ge"], "positions_A": [[0.131, 0.039, 0.984], [7.901, 1.438, 3.058], [2.029, 2.785, 2.988], [1.997, 4.293, 0.926], [7.953, 11.103, 4.976], [0.017, 1.315, 6.983], [2.033, 2.784, 6.956], [2.011, 4.32, 4.974], [7.97, 5.619, 1.042], [0.028, 6.932, 3.054], [2.033, 8.288, 2.982], [2.088, 9.742, 1.082], [7.982, 5.549, 4.989], [7.913, 6.844, 6.982], [2.029, 8.303, 6.969], [2.091, 9.73, 4.859], [3.867, 0.011, 1.107], [4.085, 1.275, 3.103], [5.967, 2.757, 2.981], [5.99, 4.203, 1.059], [4.016, 11.105, 4.999], [3.968, 1.142, 6.982], [5.951, 2.75, 6.967], [5.98, 4.209, 4.865], [4.015, 5.584, 1.038], [3.978, 6.882, 3.037], [5.975, 8.169, 3.125], [5.925, 9.741, 1.052], [4.01, 5.547, 4.988], [4.081, 6.794, 6.99], [5.973, 8.181, 6.877], [5.889, 9.61, 4.993], [0.095, -0.052, 9.072], [7.909, 1.462, 11.069], [2.042, 2.82, 11.023], [2.004, 4.314, 8.978], [7.955, 11.09, 12.968], [-0.008, 1.245, 15.036], [2.025, 2.736, 15.016], [2.007, 4.313, 13.042], [7.953, 5.569, 9.019], [0.032, 6.936, 11.003], [2.038, 8.294, 10.956], [2.101, 9.735, 9.075], [7.976, 5.555, 12.954], [7.894, 6.94, 14.914], [2.014, 8.385, 14.955], [2.093, 9.735, 12.806], [3.902, -0.053, 9.03], [4.089, 1.282, 11.003], [5.965, 2.773, 10.969], [5.975, 4.197, 9.071], [4.025, 11.089, 12.896], [3.999, 1.147, 14.864], [5.963, 2.767, 14.945], [5.982, 4.214, 12.846], [4.022, 5.563, 9.027], [3.973, 6.879, 11.021], [5.973, 8.155, 11.137], [5.914, 9.627, 9.009], [4.014, 5.554, 12.994], [4.098, 6.916, 14.961], [5.981, 8.364, 15.002], [5.891, 9.613, 12.984], [7.967, 0.038, 17.029], [7.981, 1.541, 18.973], [1.995, 2.956, 19.01], [2.004, 4.355, 17.024], [7.989, 0.136, 20.979], [7.988, 1.552, 22.975], [1.996, 2.96, 23.006], [1.997, 4.351, 21.008], [7.985, 0.126, 24.956], [7.983, 1.522, 26.955], [1.996, 2.923, 26.972], [1.997, 4.369, 24.999], [7.993, 0.148, 28.971], [8.018, 1.601, 30.927], [2.022, 2.995, 30.922], [2.011, 4.378, 28.924], [7.972, 5.737, 16.96], [7.986, 7.198, 18.951], [1.993, 8.612, 19.027], [1.993, 9.968, 17.012], [7.992, 5.769, 20.957], [7.989, 7.185, 22.967], [1.995, 8.603, 23.015], [1.993, 10.019, 21.021], [7.987, 5.784, 24.985], [7.982, 7.199, 26.99], [1.992, 8.615, 27.03], [1.992, 10.016, 25.016], [8.004, 5.768, 28.98], [8.01, 7.087, 31.036], [2.026, 8.525, 31.018], [1.998, 10.022, 29.051], [4.016, 0.031, 16.951], [4.001, 1.54, 18.924], [5.992, 2.958, 19.029], [5.982, 4.322, 17.021], [3.99, 0.135, 20.952], [3.991, 1.543, 22.972], [5.987, 2.96, 23.021], [5.987, 4.365, 21.021], [3.996, 0.123, 24.976], [3.999, 1.521, 26.993], [5.992, 2.945, 27.026], [5.988, 4.368, 25.025], [3.99, 0.151, 29.032], [3.956, 1.5, 31.091], [5.964, 2.932, 31.02], [5.98, 4.376, 29.022], [4.01, 5.744, 17.009], [3.994, 7.21, 18.976], [5.992, 8.609, 19.003], [5.997, 9.885, 16.934], [3.987, 5.772, 20.965], [3.989, 7.185, 22.968], [5.988, 8.597, 22.973], [5.991, 10.024, 20.989], [3.992, 5.788, 24.979], [4.0, 7.216, 26.967], [5.994, 8.63, 26.968], [5.992, 10.014, 24.961], [3.984, 5.786, 28.938], [3.991, 7.051, 31.01], [5.985, 8.422, 30.813], [5.991, 10.028, 28.975]]}, "run_times": ["r²SCAN+rVV10 relaxation of a strained layer in VASP, 2 runs (4 to 32 atoms): 65 to 2,103 s each on 16 vCPUs (AMD EPYC, Intel Xeon).", "r²SCAN and HSE06 levels of a strained layer in VASP, 2 runs (4 to 32 atoms): 246 to 1,788 s each on 16 vCPUs (AMD EPYC, Intel Xeon).", "r²SCAN levels of a strained layer, without and with spin–orbit coupling, in VASP, 2 runs (4 to 32 atoms): 62 to 750 s each on 16 vCPUs (AMD EPYC, Intel Xeon).", "r²SCAN relaxation of the superlattice in VASP (128 atoms): 2,837 s on 60 vCPUs (AMD EPYC)."]}